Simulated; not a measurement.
{"formula": "Nb2P4O15", "space_group": "P-1", "property": "spin–orbit splittings at the band edges", "method": {"name": "r²SCAN with spin–orbit coupling", "program": "dft", "known_error": "In our tests on 11 semiconductors with no atom heavier than tellurium, r²SCAN's split-off energies were typically 5% under the measured ones (in Carrier and Wei, arXiv:cond-mat/0403409), while its gaps are usually too narrow, and its spin splittings have had only one test against measurement (Sakano et al., arXiv:1205.3005)."}, "notes": ["The bands, and so the gap, were made self-consistent with spin–orbit coupling, with no atom moved.", "The crystal has an inversion, which with time reversal keeps every level twofold, so no band's spins are split.", "Coordinates of k are in the reciprocal axes of the conventional cell.", "The remaining notes are on the crystal's structure and ground state.", "In a wide-gap oxide of Ti, V, Nb, Ta, Mo or W, the gap in r²SCAN is typically 0 to 15% below the measured edge of absorption, by our tests."], "values": {"r²SCAN_gap_without_the_coupling_eV": 4.07, "r²SCAN_gap_with_the_coupling_eV": 4.07, "valence_top_at": "zone-boundary point k = (0.5, 0.5, 0)", "conduction_bottom_at": "Γ", "valence_spin_splitting_meV": 0, "valence_spin_splitting_coefficient_α_eV_Å": 0, "conduction_spin_splitting_meV": 0, "conduction_spin_splitting_coefficient_α_eV_Å": 0}, "structure": {"cell": {"a": 6.686, "b": 8.428, "c": 11.06, "alpha": 74.47, "beta": 89.27, "gamma": 89.57}, "sites": [["Nb", "2i", 0.2358, 0.2933, 0.154], ["Nb", "2i", 0.2551, 0.2974, 0.6471], ["P", "2i", 0.0609, 0.6825, 0.5955], ["P", "2i", 0.1199, 0.9137, 0.1206], ["P", "2i", 0.3785, 0.9163, 0.6223], ["P", "2i", 0.4418, 0.6803, 0.1032], ["O", "1a", 0, 0, 0], ["O", "1f", 0.5, 0, 0.5], ["O", "2i", 0.0038, 0.2099, 0.791], ["O", "2i", 0.0193, 0.3181, 0.5314], ["O", "2i", 0.0266, 0.3331, 0.0662], ["O", "2i", 0.1, 0.2747, 0.3206], ["O", "2i", 0.1759, 0.5282, 0.6578], ["O", "2i", 0.2104, 0.8333, 0.5618], ["O", "2i", 0.2166, 0.0443, 0.1711], ["O", "2i", 0.2752, 0.049, 0.6695], ["O", "2i", 0.2931, 0.8323, 0.0586], ["O", "2i", 0.3212, 0.5254, 0.1525], ["O", "2i", 0.4335, 0.3371, 0.533], ["O", "2i", 0.4401, 0.3166, 0.0143], ["O", "2i", 0.4303, 0.2816, 0.7961], ["O", "2i", 0.4987, 0.7972, 0.7155]], "relaxed_in": "r²SCAN", "starting_structure": "a calculated one from the Open Quantum Materials Database"}, "ground_state": {"method": "r²SCAN", "program": "dft", "energy_above_hull_meV_per_atom": 16, "magnetic_order": "none"}, "notes_on_the_results": {"notes": ["Without the coupling, neither edge is a threefold level that lies clear of the other bands, so no split-off energy is given."]}, "run_times": {"this_property": ["r²SCAN+SOC single point with band energies (42 atoms, 18 k-points, with a search for the band edges over many further k-points): 38 s on 16 vCPUs (AMD EPYC)."]}}